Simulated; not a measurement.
{"material": "HfO2 with Al on 6.25% of the cation sites and compensating vacancies on 1.56% of the O sites, stress-free", "wanted": "its permittivity, stiffness and piezoelectric constants", "series": ["Fluorite oxides with 2 Al on cation sites and 1 anion vacancy, in a cell of 32 formula units, stress-free: the host changes", "HfO2 with 2 X on cation sites and 1 anion vacancy, in a cell of 32 formula units, stress-free: the element X changes", "HfO2 with 2n Al on cation sites and n anion vacancies, in a cell of 32 formula units, stress-free: the number n changes", "HfO2 with 2 Al on cation sites and 1 anion vacancy, in a cell of 32 formula units, stress-free: the dopants' arrangement changes"], "method": "Plane-wave PAW DFT in our DFT code, at 0 K, in a neutral periodic cell of 32 formula units, Hf30Al2O63, with a smooth cutoff centred at 570 eV (510 in HSE06). Structures were searched with the learned potential PET-MAD, and relaxed on the forces of r²SCAN+rVV10. The cations are in one fixed quasi-random arrangement. Vacancies and guest anions are on the lowest sites that a search of each stress-free phase found. The search for the tetragonal phase leans against forms in which Hf and Zr lose their eighth bond, so such a form can lie lower. The cell's edges are relaxed and its angles held, but for the monoclinic one. Values in r²SCAN, PBEsol, LDA and HSE06 are each relaxed again in that functional, on its own lattice. Gaps are between the last filled and the first empty level on four k-points that include Γ, after a search for lower electronic states. Optical permittivities and Born charges are by perturbation theory, on k-points that our DFT code refines. The ions' harmonic response, the stiffness and the Berry phases are by finite differences on the k-point (¼, ¼, ¼), and in HSE06 on those four points.", "definitions": "Permittivities are relative and at fixed strain, stiffnesses are at fixed field, and piezoelectric constants are the proper ones. All are those of one domain, with no part from moving walls, hopping defects or a change of phase. Axes 1, 2 and 3 are x, y and z, which lie along or near each cell's a, b and c. In the polar phase a is the long axis, and c points along the polarisation as counted from the fluorite structure. The tetragonal phase has a cell like the fluorite's, and its fourfold axis is that of its largest shift, which is usually a. d33f is along c, with the plane across it clamped. A mean is a third of the trace. The effective polar frequency is that at which one vibration with all the Born charges' strength would give the ions' part of the permittivity. The shifts are means along axis 3, for a field or a strain along it, and linearity is tested only there. Coordinations are Hoppe's effective ones.", "known_errors": ["Mean errors of r²SCAN+rVV10 against measurements at room temperature, with marks that were set beforehand: monoclinic and polar fluorites' static permittivity, 17% on 4 values (mark 25%); bulk yttria-stabilised zirconia's static permittivity, 21% on 4 values (mark 20%) and 44% on 1 change with doping, which misses; doped tetragonal and cubic films' static permittivity, 41% on 6 values (mark 25%), which misses; yttria-stabilised zirconia's optical permittivity, 9% on 1 value (mark 10%).", "For HfO2 and its alloys alone, the sizes were off by these amounts: static permittivity −31 to +145% (8 values).", "For ZrO2 and its alloys alone, the sizes were off by these amounts: static permittivity −11 to +27% (6 values); optical permittivity +9% (1 value).", "Laboratories differ by up to about half on these permittivities. Stiffnesses, piezoelectric constants, strained films and uncompensated vacancies weren't checked against measurements.", "Against denser k-meshes, in one or two doped cells, the semilocal permittivities, stiffnesses and e33 moved by 0.2% at most, and the shears' e by under 2%, but the one k-point splits tetragonal HfO2's two equal principal values by up to 6%.", "In 16 polar cells VASP, along our DFT code's patterns of shifts, differed on average by 2.9% in the ions' part of ε33, 3.7% in e33 and 0.6% in C33.", "In 3 doped hafnias, the standard deviation between two or three quasi-random arrangements was 0 to 2% in the monoclinic phase's mean static permittivity, 1 to 5% in the polar one's, 18 to 39% in the tetragonal one's and 7 to 43% in e33.", "In 5 doped zirconias, the standard deviation between two or three quasi-random arrangements was 0 to 1% in the monoclinic phase's mean static permittivity, 1 to 10% in the polar one's, 2 to 7% in the tetragonal one's and 3 to 32% in e33."], "doubts": ["Some of these results are doubtful; see the notes after them."], "phases": {"polar orthorhombic (Pca2₁)": {"mean_static_permittivity": {"r²SCAN+rVV10": 23.1, "r²SCAN": 23.3, "PBEsol": 24.4, "LDA": 23.2, "HSE06": 22.4}, "static_permittivity_11_22_33": {"r²SCAN+rVV10": [19.1, 23.3, 26.8], "r²SCAN": [19.3, 24.3, 26.2], "PBEsol": [20.5, 24.9, 27.8], "LDA": [19.7, 23.6, 26.3], "HSE06": [18.6, 23.3, 25.3]}, "mean_optical_permittivity": {"r²SCAN+rVV10": 4.63, "r²SCAN": 4.6, "PBEsol": 5.03, "LDA": 5.05, "HSE06": 4.33}, "e33_C_per_m2": {"r²SCAN+rVV10": -1.47, "r²SCAN": -1.22, "PBEsol": -1.45, "LDA": -1.34, "HSE06": -1.2}, "e31_C_per_m2": {"r²SCAN+rVV10": -1.97, "r²SCAN": -2.0, "PBEsol": -1.97, "LDA": -1.27, "HSE06": -1.93}, "e32_C_per_m2": {"r²SCAN+rVV10": -1.64, "r²SCAN": -1.49, "PBEsol": -1.62, "LDA": -1.47, "HSE06": -1.39}, "e15_C_per_m2": {"r²SCAN+rVV10": -0.38, "r²SCAN": -0.36, "PBEsol": -0.42, "LDA": -0.23, "HSE06": -0.34}, "e24_C_per_m2": {"r²SCAN+rVV10": 0.84, "r²SCAN": 0.85, "PBEsol": 0.85, "LDA": 0.91, "HSE06": 0.76}, "d33_pm_per_V": {"r²SCAN+rVV10": -2.3, "r²SCAN": -1.4, "PBEsol": -2.3, "LDA": -2.0, "HSE06": -1.4}, "d31_pm_per_V": {"r²SCAN+rVV10": -5.6, "r²SCAN": -5.6, "PBEsol": -5.8, "LDA": -2.1, "HSE06": -5.5}, "d32_pm_per_V": {"r²SCAN+rVV10": -1.8, "r²SCAN": -1.7, "PBEsol": -1.9, "LDA": -2.3, "HSE06": -1.5}, "d15_pm_per_V": {"r²SCAN+rVV10": -7.2, "r²SCAN": -6.2, "PBEsol": -8.3, "LDA": -3.3, "HSE06": -5.9}, "d24_pm_per_V": {"r²SCAN+rVV10": 11.7, "r²SCAN": 11.3, "PBEsol": 12.7, "LDA": 12.5, "HSE06": 9.6}, "d33f_pm_per_V": {"r²SCAN+rVV10": -4.12, "r²SCAN": -3.17, "PBEsol": -4.29, "LDA": -3.41, "HSE06": -3.04}, "C11_C22_C33_GPa": {"r²SCAN+rVV10": [337, 400, 407], "r²SCAN": [320, 397, 407], "PBEsol": [326, 380, 388], "LDA": [370, 405, 411], "HSE06": [313, 402, 410]}, "C23_C13_C12_GPa": {"r²SCAN+rVV10": [133, 97, 131], "r²SCAN": [133, 93, 123], "PBEsol": [128, 98, 127], "LDA": [141, 120, 151], "HSE06": [132, 88, 120]}, "C44_C55_C66_GPa": {"r²SCAN+rVV10": [75, 62, 108], "r²SCAN": [77, 61, 103], "PBEsol": [70, 58, 102], "LDA": [75, 72, 113], "HSE06": [80, 59, 103]}, "Hill_bulk_and_shear_moduli_GPa": {"r²SCAN+rVV10": [202, 94], "r²SCAN": [199, 94], "PBEsol": [196, 89], "LDA": [221, 99], "HSE06": [197, 95]}, "gap_eV": {"r²SCAN+rVV10": 4.26, "r²SCAN": 4.3, "PBEsol": 3.78, "LDA": 3.76, "HSE06": 5.42}, "lattice_constants_A": {"r²SCAN+rVV10": [5.223, 4.998, 5.033], "r²SCAN": [5.244, 5.01, 5.047], "PBEsol": [5.219, 4.998, 5.031], "LDA": [5.167, 4.959, 4.987], "HSE06": [5.243, 5.013, 5.049]}, "what_explains_them_in_r²SCAN+rVV10": {"volume_per_cation_site_A3": 32.84, "density_g_per_cm3": 10.138, "by_element": {"Al": {"coordination": 5.0, "bond_A": 1.902, "bader_charge_e": 2.59, "mean_born_charge_e": 3.35, "shift_against_O_pm_per_MV_per_cm": 1.19, "shift_against_O_pm_per_percent_of_strain": -2.13}, "Hf": {"coordination": 6.6, "bond_A": 2.123, "bader_charge_e": 2.73, "mean_born_charge_e": 5.15, "shift_against_O_pm_per_MV_per_cm": 0.92, "shift_against_O_pm_per_percent_of_strain": -0.96}, "O": {"coordination": 3.3, "bond_A": 2.107, "bader_charge_e": -1.38, "mean_born_charge_e": -2.56}}, "largest_shear_stress_that_the_held_shape_leaves_GPa": 0.8, "anions'_mean_polar_shift_A": 0.242, "vacancies'_and_guest_anions'_sites": [{"what": "anion vacancy", "bonded_sites": ["Al", "Hf", "Hf"], "nearest_dopant_A": 2.1}], "effective_polar_frequency_per_cm": 290, "ions'_part_of_the_permittivity_33": {"linear": 22.2, "between fields of ±1 MV/cm": 22.3}, "with_the_ions_clamped": {"e33_C_per_m2": 0.55, "C33_GPa": 461}, "ions'_part_of_e33_C_per_m2": {"linear": -2.02, "between strains of ±0.5%": -2.02}}}, "tetragonal (P4₂/nmc)": {"mean_static_permittivity": {"r²SCAN+rVV10": 28.7, "r²SCAN": 29.8, "PBEsol": 31.0, "LDA": 28.9, "HSE06": 29.0}, "static_permittivity's_principal_values": {"r²SCAN+rVV10": [20.9, 30.8, 34.3], "r²SCAN": [21.4, 32.3, 35.6], "PBEsol": [22.5, 33.2, 37.4], "LDA": [21.5, 30.6, 34.6], "HSE06": [21.3, 30.7, 34.8]}, "mean_optical_permittivity": {"r²SCAN+rVV10": 4.63, "r²SCAN": 4.6, "PBEsol": 5.02, "LDA": 5.04, "HSE06": 4.33}, "Hill_bulk_and_shear_moduli_GPa": {"r²SCAN+rVV10": [220, 81]}, "gap_eV": {"r²SCAN+rVV10": 4.72, "r²SCAN": 4.75, "PBEsol": 4.17, "LDA": 4.14, "HSE06": 5.92}, "lattice_constants_A": {"r²SCAN+rVV10": [5.163, 5.05, 5.049], "r²SCAN": [5.184, 5.061, 5.06], "PBEsol": [5.158, 5.05, 5.048], "LDA": [5.104, 5.008, 5.007], "HSE06": [5.18, 5.062, 5.061]}, "share_of_Hf_and_Zr_with_eight_bonds_of_those_that_vacancies_allow": {"r²SCAN+rVV10": 0.46, "r²SCAN": 0.46, "PBEsol": 0.46, "LDA": 0.5, "HSE06": 0.46}, "what_explains_them_in_r²SCAN+rVV10": {"volume_per_cation_site_A3": 32.91, "density_g_per_cm3": 10.119, "by_element": {"Al": {"coordination": 4.0, "bond_A": 1.797, "bader_charge_e": 2.58, "mean_born_charge_e": 3.09, "shift_against_O_pm_per_MV_per_cm": 0.83}, "Hf": {"coordination": 6.6, "bond_A": 2.128, "bader_charge_e": 2.73, "mean_born_charge_e": 5.17, "shift_against_O_pm_per_MV_per_cm": 1.13}, "O": {"coordination": 3.2, "bond_A": 2.101, "bader_charge_e": -1.38, "mean_born_charge_e": -2.56}}, "largest_shear_stress_that_the_held_shape_leaves_GPa": 1.3, "anions'_mean_tetragonal_shift_along_a_b_c_A": [0.3, 0.02, 0.03], "vacancies'_and_guest_anions'_sites": [{"what": "anion vacancy", "bonded_sites": ["Al", "Hf", "Hf", "Hf"], "nearest_dopant_A": 2.1}], "effective_polar_frequency_per_cm": 252, "ions'_part_of_the_permittivity_33": {"linear": 27.6, "between fields of ±1 MV/cm": 27.6}}}, "monoclinic (P2₁/c)": {"mean_static_permittivity": {"r²SCAN+rVV10": 17.0, "r²SCAN": 17.3, "PBEsol": 17.8, "LDA": 17.2, "HSE06": 16.7}, "static_permittivity's_principal_values": {"r²SCAN+rVV10": [14.3, 17.5, 19.1], "r²SCAN": [14.6, 17.7, 19.5], "PBEsol": [15.0, 18.4, 20.2], "LDA": [14.4, 17.7, 19.4], "HSE06": [14.3, 17.1, 18.7]}, "mean_optical_permittivity": {"r²SCAN+rVV10": 4.47, "r²SCAN": 4.44, "PBEsol": 4.84, "LDA": 4.87, "HSE06": 4.18}, "Hill_bulk_and_shear_moduli_GPa": {"r²SCAN+rVV10": [198, 96]}, "gap_eV": {"r²SCAN+rVV10": 4.51, "r²SCAN": 4.57, "PBEsol": 3.95, "LDA": 3.9, "HSE06": 5.72}, "lattice_constants_A": {"r²SCAN+rVV10": [5.272, 5.092, 5.136], "r²SCAN": [5.297, 5.111, 5.14], "PBEsol": [5.271, 5.094, 5.138], "LDA": [5.216, 5.046, 5.102], "HSE06": [5.3, 5.122, 5.138]}, "what_explains_them_in_r²SCAN+rVV10": {"angles_deg": [90.0, 90.0, 99.3], "volume_per_cation_site_A3": 34.02, "density_g_per_cm3": 9.788, "by_element": {"Al": {"coordination": 5.2, "bond_A": 1.924, "bader_charge_e": 2.59, "mean_born_charge_e": 3.31, "shift_against_O_pm_per_MV_per_cm": 0.57}, "Hf": {"coordination": 6.6, "bond_A": 2.118, "bader_charge_e": 2.72, "mean_born_charge_e": 5.08, "shift_against_O_pm_per_MV_per_cm": 0.5}, "O": {"coordination": 3.3, "bond_A": 2.106, "bader_charge_e": -1.38, "mean_born_charge_e": -2.52}}, "largest_shear_stress_that_the_held_shape_leaves_GPa": 0.8, "vacancies'_and_guest_anions'_sites": [{"what": "anion vacancy", "bonded_sites": ["Al", "Hf", "Hf"], "nearest_dopant_A": 2.1}], "effective_polar_frequency_per_cm": 346, "ions'_part_of_the_permittivity_33": {"linear": 12.9, "between fields of ±1 MV/cm": 12.9}}}}, "changes": {"from": "HfO2, stress-free", "the polar phase's mean static permittivity": {"r²SCAN+rVV10": 2.2, "r²SCAN": 1.7, "PBEsol": 2.1, "LDA": 2.1, "HSE06": 1.6, "methods_agree_on_the_sign": "yes"}, "the polar phase's e33, in C/m²": {"r²SCAN+rVV10": -0.07, "r²SCAN": 0.05, "PBEsol": -0.11, "LDA": 0.13, "HSE06": 0.1, "methods_agree_on_the_sign": "no"}, "the polar phase's d33 with its plane clamped, in pm/V": {"r²SCAN+rVV10": -0.7, "r²SCAN": -0.07, "PBEsol": -0.87, "LDA": 0.23, "HSE06": 0.07, "methods_agree_on_the_sign": "no"}, "the tetragonal phase's mean static permittivity": {"r²SCAN+rVV10": -50.9, "r²SCAN": -92.3, "PBEsol": -54.4, "LDA": -27.3, "HSE06": -52.3, "methods_agree_on_the_sign": "yes"}, "the monoclinic phase's mean static permittivity": {"r²SCAN+rVV10": -0.3, "r²SCAN": -0.3, "PBEsol": -0.4, "LDA": -0.3, "HSE06": -0.3, "methods_agree_on_the_sign": "yes"}}, "r²SCAN+rVV10_structure_of_the_polar_phase": {"cell_A": [[10.445, 0.0, 0.0], [0.0, 9.997, 0.0], [0.0, 0.0, 10.065]], "fractional_positions": {"Al": "0.0020 0.9967 0.9930; 0.7823 0.5041 0.7307", "Hf": "0.9850 0.9932 0.4999; 0.0136 0.7616 0.7545; 0.0160 0.7666 0.2411; 0.9765 0.4923 0.9939; 0.9871 0.4956 0.4981; 0.0043 0.2541 0.7521; 0.0168 0.2549 0.2499; 0.7667 0.9892 0.7564; 0.7606 0.9878 0.2561; 0.7326 0.7450 0.9840; 0.7345 0.7577 0.5018; 0.7681 0.4908 0.2542; 0.7259 0.2734 0.9864; 0.7379 0.2658 0.5115; 0.4902 0.9893 0.0018; 0.4851 0.9918 0.5036; 0.5148 0.7504 0.7483; 0.5187 0.7538 0.2494; 0.4748 0.4890 0.0046; 0.4855 0.4911 0.5047; 0.5108 0.2577 0.7498; 0.5227 0.2581 0.2571; 0.2650 0.9905 0.7548; 0.2699 0.9913 0.2513; 0.2351 0.7575 0.0008; 0.2324 0.7592 0.5006; 0.2591 0.4917 0.7504; 0.2644 0.4886 0.2540; 0.2275 0.2527 0.0016; 0.2342 0.2585 0.5036", "O": "0.8640 0.8501 0.8712; 0.8843 0.8592 0.6224; 0.8638 0.8532 0.3697; 0.9001 0.9123 0.1175; 0.9285 0.5924 0.8157; 0.8172 0.5919 0.5698; 0.9354 0.5927 0.3171; 0.8174 0.5931 0.0786; 0.8452 0.3749 0.8629; 0.8872 0.3648 0.6248; 0.8686 0.3562 0.3747; 0.8790 0.3418 0.1167; 0.9176 0.1016 0.8657; 0.8267 0.1018 0.5930; 0.9268 0.0939 0.3269; 0.6138 0.8853 0.8727; 0.6355 0.8972 0.6253; 0.6168 0.8946 0.3740; 0.6478 0.8816 0.1224; 0.6825 0.6410 0.8124; 0.5639 0.6646 0.5654; 0.6833 0.6567 0.3232; 0.5636 0.6562 0.0671; 0.5923 0.3762 0.8900; 0.6422 0.4022 0.6416; 0.6193 0.3943 0.3833; 0.6315 0.3958 0.1303; 0.6748 0.1519 0.8268; 0.5694 0.1635 0.5726; 0.6873 0.1586 0.3332; 0.6025 0.1385 0.0892; 0.3654 0.8544 0.8769; 0.3835 0.8551 0.6272; 0.3676 0.8545 0.3763; 0.3943 0.8568 0.1255; 0.4276 0.5879 0.8225; 0.3160 0.5901 0.5706; 0.4335 0.5865 0.3202; 0.3099 0.5877 0.0752; 0.3504 0.3565 0.8766; 0.3830 0.3574 0.6276; 0.3693 0.3532 0.3792; 0.3836 0.3482 0.1286; 0.4305 0.0913 0.8283; 0.3202 0.0920 0.5764; 0.4365 0.0902 0.3241; 0.3263 0.0919 0.0729; 0.1104 0.9015 0.8843; 0.1339 0.8964 0.6285; 0.1149 0.8960 0.3764; 0.1496 0.8845 0.1310; 0.1797 0.6619 0.8217; 0.0669 0.6623 0.5729; 0.1802 0.6599 0.3202; 0.0585 0.6636 0.0636; 0.1024 0.3884 0.8741; 0.1326 0.3933 0.6255; 0.1183 0.3929 0.3755; 0.1300 0.3915 0.1242; 0.1750 0.1568 0.8218; 0.0675 0.1580 0.5763; 0.1830 0.1578 0.3252; 0.0662 0.1427 0.0779"}}, "notes_on_the_results": {"doubts": ["In every method the tetragonal cell has distorted with the cell's own period, and only 46 to 50% of the Hf and Zr that could have eight bonds keep them. That can halve its permittivity."]}, "run_times": ["one phase's search with PET-MAD, and its r²SCAN+rVV10 relaxations in our DFT code, 6 runs (95 atoms): 929 to 3,244 s each on 4 vCPUs (AMD EPYC).", "r²SCAN+rVV10 relaxations and responses to fields and strains, for 3 phases, in our DFT code (95 atoms): 2,706 s on 16 vCPUs (AMD EPYC).", "the phases relaxed again in r²SCAN, in our DFT code, with steps from PET-MAD (95 atoms): 140 s on 8 vCPUs (AMD EPYC).", "r²SCAN relaxations and responses to fields and strains, for 3 phases, in our DFT code (95 atoms): 1,551 s on 16 vCPUs (AMD EPYC).", "the phases relaxed again in PBEsol, in our DFT code, with steps from PET-MAD (95 atoms): 142 s on 8 vCPUs (AMD EPYC).", "PBEsol relaxations and responses to fields and strains, for 3 phases, in our DFT code (95 atoms): 1,196 s on 16 vCPUs (AMD EPYC).", "the phases relaxed again in LDA, in our DFT code, with steps from PET-MAD (95 atoms): 130 s on 8 vCPUs (AMD EPYC).", "LDA relaxations and responses to fields and strains, for 3 phases, in our DFT code (95 atoms): 1,582 s on 16 vCPUs (Intel Xeon).", "HSE06 relaxations and responses to fields and strains, for 3 phases, in our DFT code (95 atoms): 438 s on one H200."]}